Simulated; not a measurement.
{"formula": "Ba2Ag2In", "space_group": "P4/mbm", "property": "plasma frequency and Fermi velocity", "method": {"name": "r²SCAN", "program": "The DFT code and BoltzTraP2 26.3.1", "known_error": "In our tests on 28 metals, its plasma frequencies missed the measured ones by 13% in the median and were mostly too high, most of all in the magnets Fe and FeSn, at 1.7 and 2.6 times the measured."}, "notes": ["BoltzTraP2 interpolated the bands from 1080 irreducible k-points. The sums over the Fermi surface are at 300 K, without spin–orbit coupling. The plasma frequency is Drude's, unscreened. All electrons are taken to have one mean free path λ, which isn't calculated. Correlations that make electrons heavier are left out."], "structure": {"cell": {"a": 8.492, "c": 4.531}, "sites": [["Ba", "4g", 0.1843, 0.6843, 0], ["Ag", "4h", 0.3832, 0.8832, 0.5], ["In", "2b", 0, 0, 0.5]], "relaxed_in": "r²SCAN", "starting_structure": "a calculated one from the Alexandria database"}, "values": {"plasma_frequency_eV": 3.61, "rms_fermi_velocity_1e5_m_per_s": 4.59, "resistivity_times_mean_free_path_1e-16_ohm_m2": 19.3, "lowest_plasma_frequency_eV": 3.6, "highest_plasma_frequency_eV": 3.63, "resistivity_times_mean_free_path_along_best_axis_1e-16_ohm_m2": 18.7, "resistivity_times_mean_free_path_along_worst_axis_1e-16_ohm_m2": 19.6}, "ground_state": {"method": "r²SCAN", "program": "dft", "energy_above_hull_meV_per_atom": 82, "magnetic_order": "none"}, "notes_on_the_results": {"notes": ["The plasma frequency is 3.60 eV in the ab plane and 3.63 along c, with a root mean square of 3.61. On their own k-mesh, these sums have 0.78 states per eV and atom at the Fermi level.", "The resistivity times λ is 19.6 × 10⁻¹⁶ Ω m² in the ab plane and 18.7 along c, with a harmonic mean of 19.3.", "The remaining notes are on the crystal's structure and ground state.", "Another structure of this formula, one from Alexandria in space group Immm, lies 53 meV per atom below the crystal."]}, "run_times": {"this_property": ["r²SCAN single point with band energies (10 atoms, 160 k-points, bands at 36 k-points): 18 s on 4 vCPUs (Intel Xeon).", "r²SCAN single point with band energies, 8 runs (10 atoms, 160 k-points): from 9 s (bands at 80 k-points) to 46 s (bands at 1,080 k-points) on 16 vCPUs (Intel Xeon), summing to 3.1 min.", "BoltzTraP2, band interpolation and Boltzmann transport, 5 runs (10 atoms): from 2 s (6 bands, 36 irreducible k-points) to 8 s (7 bands, 1,080 irreducible k-points) on 4 vCPUs (AMD EPYC), summing to 21 s.", "Together these used 52 vCPU-minutes."]}}